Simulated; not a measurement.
{"formula": "La5ZnGa4", "space_group": "P4/mmm", "property": "Bader charges", "method": {"name": "r²SCAN, with Bader's analysis of the density", "program": "our DFT code", "known_error": "In our tests on over 100 crystals, our DFT code's and VASP's mean charges of an element differed by 0.01 e in the median, and by about 0.3 e at most, in perchlorates, where our DFT code's match a calculation with all the electrons."}, "notes": ["A Bader charge is not an oxidation state: in a salt it's usually smaller, and in an alloy it also counts how the atoms share the space.", "Our own script averages the atoms' charges, and gives any maximum of the density on a bond between two like atoms of a non-metal or metalloid to those atoms.", "Electrons between the atoms, as in an electride, count as an atom's unless the density has a maximum there."], "values": {"mean_charges_e": {"La": 1.2, "Zn": -1.06, "Ga": -1.23}, "mean_basin_volumes_Å3": {"La": 24.9, "Zn": 27.0, "Ga": 29.1}}, "structure": {"cell": {"a": 3.744, "c": 19.116}, "sites": [["La", "1a", 0, 0, 0], ["La", "2g", 0, 0, 0.2004], ["La", "2g", 0, 0, 0.4], ["Zn", "1d", 0.5, 0.5, 0.5], ["Ga", "2h", 0.5, 0.5, 0.1002], ["Ga", "2h", 0.5, 0.5, 0.3031]], "relaxed_in": "r²SCAN", "starting_structure": "a calculated one from the Alexandria database"}, "ground_state": {"method": "r²SCAN", "program": "our DFT code", "energy_above_hull_meV_per_atom": 59, "magnetic_order": "none"}, "run_times": {"this_property": ["Our DFT code, r²SCAN single point with Bader charges (10 atoms, 507 k-points): 36 s on 4 vCPUs (AMD EPYC)."]}}